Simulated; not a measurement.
{"formula": "TlPSeS2", "space_group": "Immm", "property": "orbital make-up of the electronic states", "method": {"name": "r²SCAN+rVV10, with Löwdin's projections of the states", "program": "our DFT code", "known_error": "In our tests on 61 crystals, our DFT code and VASP agreed within 0.05 eV on a centre and 1 point on a share nine times in ten, but another choice of orbitals often changes a share by 10 to 60% of itself, and typically moves a centre by 0.1 eV, or by 0.3 for an early metal's d and 0.7 for a metal's p."}, "notes": ["Our DFT code projects the states on free atoms' orbitals, made orthogonal by Löwdin's method, and our own script averages over energy, so counts and shares are approximate.", "A shell's centre is the mean energy of the middle 80% of its filled states, over all its element's atoms, and its marks are the means around their 10% and 90% points. Its count includes its share of the bonds, so a formally empty shell has one too.", "Energies are from the valence-band top, and states are counted down to −17 eV. A shell may have gaps between its marks, so its centre is a mean and needn't be a level. Weight in a distant band can pull a mark far out, and the centre too.", "The shares of the highest filled and the lowest empty state are means over any states that are degenerate with them. Those within 0.3 eV can differ, since a flatter band nearby can outweigh that state.", "The rest of the states lies in shells that aren't named, such as most elements' outer s, or in no orbital, as between the atoms.", "These states are calculated without spin–orbit coupling, which would split Se 4p and Tl 6p.", "The remaining notes are on the crystal's structure and ground state.", "The gap in r²SCAN+rVV10 is typically 20 to 30% too narrow, by our tests."], "structure": {"cell": {"a": 6.935, "b": 7.837, "c": 9.277}, "sites": [["Tl", "4g", 0, 0.2619, 0], ["P", "4i", 0, 0, 0.331], ["Se", "4h", 0, 0.2147, 0.5], ["S", "8m", 0.2427, 0, 0.2183]], "relaxed_in": "r²SCAN+rVV10", "starting_structure": "a calculated one, made by putting other elements into a structure from the Materials Project or the Crystallography Open Database and relaxing it with the learned potential PET-OMat"}, "values": {"filled_shells": {"Tl 6s": {"electrons_per_atom": 1.9, "centre_eV": -3.85, "lower_mark_eV": -5.4, "upper_mark_eV": -1.0}, "Tl 6p": {"electrons_per_atom": 0.9, "centre_eV": null, "lower_mark_eV": null, "upper_mark_eV": -1.1}, "P 3p": {"electrons_per_atom": 2.9, "centre_eV": null, "lower_mark_eV": null, "upper_mark_eV": -3.5}, "Se 4p": {"electrons_per_atom": 4.2, "centre_eV": -2.78, "lower_mark_eV": -6.9, "upper_mark_eV": -0.4}, "S 3p": {"electrons_per_atom": 4.5, "centre_eV": -2.12, "lower_mark_eV": -5.8, "upper_mark_eV": -0.4}}, "shares_within_0.3_eV_of_the_valence_band_top_percent": {"S 3p": 66, "Se 4p": 30, "Tl 6s": 2, "the rest": 2}, "shares_within_0.3_eV_of_the_conduction_band_bottom_percent": {"Se 4p": 43, "P 3p": 17, "S 3p": 11, "Tl 6p": 1, "the rest": 27}, "shares_of_the_highest_filled_state_percent": {"Se 4p": 51, "S 3p": 48, "the rest": 1}, "shares_of_the_lowest_empty_state_percent": {"Se 4p": 50, "S 3p": 12, "P 3p": 6, "the rest": 31}}, "ground_state": {"method": "r²SCAN+rVV10", "program": "our DFT code", "energy_above_hull_meV_per_atom": 7, "magnetic_order": "none"}, "notes_on_the_results": {"notes": ["Part of Tl 6p lies far down, among the s bands, which pull its lower mark down to −13.9 eV, and can pull its centre too, which comes out at −3.89 eV, so neither is given as a value.", "Part of P 3p lies far down, among the s bands, which pull its lower mark down to −13.1 eV, and can pull its centre too, which comes out at −6.95 eV, so neither is given as a value.", "The remaining notes are on the crystal's structure and ground state.", "The crystal's strongest bonds, judged by their lengths, formed chains before its relaxation, and now form a three-dimensional network."]}, "run_times": {"this_property": ["Our DFT code, r²SCAN+rVV10 single point with density of states (10 atoms, 5×5×5 k-mesh, 11×11×11 k-mesh for the density of states): 29 s on 16 vCPUs (Intel Xeon)."]}}